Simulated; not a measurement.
{"formula": "HoFe2Ge2", "space_group": "I4/mmm", "property": "electric field gradients and quadrupole couplings", "method": {"name": "r²SCAN", "program": "our DFT code", "known_error": "In our tests on 74 crystals, none a known magnet or with a U, 83 quadrupole couplings lay typically 10% from the measured ones, but small ones can be far off, and in four salts with nearly degenerate d orbitals Fe's Mössbauer splittings were mostly 1.6 to 3 times too large."}, "notes": ["The gradients are for atoms at rest. Vzz is the tensor's principal value of largest size. A coupling is the size of eQVzz/h, for the isotope's tabulated quadrupole moment Q (Stone, IAEA, INDC(NDS)-0833, 2021).", "The gradients are those of the magnetic state, whose order, uneven filling of the orbitals or slight distortion can give a site a gradient or an asymmetry that the structure's symmetry forbids. Where it makes a site's atoms differ, the largest is given. An NQR line leaves out the hyperfine field of that order, which would split it.", "In our tests on five metals of lanthanides with 4f in the core, each relaxed in both codes, our DFT code's and VASP's gradients at atoms other than the lanthanide and Pt differed by up to a quarter, and small ones and their asymmetries by more.", "Any hyperfine field from the 4f moments of Ho is left out.", "The remaining notes are on the crystal's structure and ground state.", "Ho is calculated as trivalent, with its 4f electrons held in the core, so their moment and levels are left out. Its PAW file is pslibrary's, regenerated with an added f projector that was set by agreement with VASP.", "r²SCAN can give a metal moments that are too large, or that the real one lacks, and can choose the wrong order."], "caution": "Some of these results are doubtful; see the notes after them.", "structure": {"cell": {"a": 3.899, "c": 10.855}, "sites": [["Ho", "2a", 0, 0, 0], ["Fe", "4d", 0, 0.5, 0.25], ["Ge", "4e", 0, 0, 0.3864]], "relaxed_in": "r²SCAN", "starting_structure": "a calculated one from the Materials Project"}, "values": {"sites": {"Ho": {"Vzz_1e21_V_per_m2": null}, "Fe": {"Vzz_1e21_V_per_m2": -0.15, "asymmetry": 0.0}, "Ge": {"Vzz_1e21_V_per_m2": 6.33, "asymmetry": 0.0, "Vzz_axis": "along c (towards a neighbouring Ge)", "isotope": "73Ge", "quadrupole_coupling_size_MHz": 30.0, "highest_NQR_line_MHz": 5.0}}}, "ground_state": {"method": "r²SCAN", "program": "our DFT code", "energy_above_hull_meV_per_atom": 0, "magnetic_order_without_4f_moments": "ferromagnetic"}, "notes_on_the_results": {"notes": ["In 10²¹ V/m², Vzz comes out as −2.37 (asymmetry 0.00) at Ho. That isn't given as a value, since the 4f electrons are frozen as a round shell, which leaves out their own gradient.", "By Löwdin's projections, Ge's p orbital along the axis of Vzz holds 1.00 electrons, and the two across it 1.16 each on average. These counts move charge from anions to cations, so they compare only between sites with like neighbours, and to about 0.03 electron. In our tests an imbalance of under 0.2 electron followed the gradient poorly.", "At Fe, a coarser mesh of k-points may change the gradient by up to a quarter, or by 0.04 × 10²¹ V/m² where it is small."]}, "run_times": {"this_property": ["Our DFT code, r²SCAN single point with electric field gradients (5 atoms, 5,400 k-points, spin-polarised): 31 s on 16 vCPUs (AMD EPYC).", "Our DFT code, r²SCAN single point with electric field gradients (5 atoms, 2,304 k-points, spin-polarised): 54 s on 4 vCPUs (AMD EPYC).", "Our DFT code, r²SCAN single point (5 atoms, 1,568 k-points, spin-polarised): 49 s on 4 vCPUs (AMD EPYC).", "Together these used 15 vCPU-minutes."]}}